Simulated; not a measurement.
{"formula": "ScNb2C2", "space_group": "C2/c", "property": "plasma frequency and Fermi velocity", "method": {"name": "r²SCAN", "program": "The DFT code and BoltzTraP2 26.3.1", "known_error": "In our tests on 28 metals, its plasma frequencies missed the measured ones by 13% in the median and were mostly too high, most of all in the magnets Fe and FeSn, at 1.7 and 2.6 times the measured."}, "notes": ["BoltzTraP2 interpolated the bands from 1106 irreducible k-points. The sums over the Fermi surface are at 300 K, without spin–orbit coupling. The plasma frequency is Drude's, unscreened. All electrons are taken to have one mean free path λ, which isn't calculated. Correlations that make electrons heavier are left out."], "values": {"plasma_frequency_eV": 2.8, "rms_fermi_velocity_1e5_m_per_s": 3.38, "resistivity_times_mean_free_path_1e-16_ohm_m2": 23.0, "lowest_plasma_frequency_eV": 2.21, "highest_plasma_frequency_eV": 3.7, "resistivity_times_mean_free_path_along_best_axis_1e-16_ohm_m2": 14.1, "resistivity_times_mean_free_path_along_worst_axis_1e-16_ohm_m2": 34.9}, "structure": {"cell": {"a": 5.553, "b": 9.539, "c": 5.561, "beta": 110.42}, "sites": [["Sc", "4e", 0, 0.0814, 0.25], ["Nb", "4e", 0, 0.4401, 0.25], ["Nb", "4e", 0, 0.7559, 0.25], ["C", "8f", 0.2396, 0.4132, 0.002]], "relaxed_in": "r²SCAN", "starting_structure": "a calculated one from the Alexandria database"}, "ground_state": {"method": "r²SCAN", "program": "dft", "energy_above_hull_meV_per_atom": 57, "magnetic_order": "none"}, "notes_on_the_results": {"notes": ["The plasma frequency is 3.70 eV at 3° from [101] and 2.21 across that direction, with a root mean square of 2.80. On their own k-mesh, these sums have 0.36 states per eV and atom at the Fermi level.", "The resistivity times λ is 14.1 × 10⁻¹⁶ Ω m² at 7° from [101], 32.6 at 7° from [10−1] and 34.9 along b, with a harmonic mean of 23.0."]}, "run_times": {"this_property": ["r²SCAN single point with band energies, 5 runs (10 atoms, 288 k-points): from 10 s (bands at 165 k-points) to 15 s (bands at 1,106 k-points) on 16 vCPUs (AMD EPYC), summing to 62 s.", "BoltzTraP2, band interpolation and Boltzmann transport, 3 runs (10 atoms): from 3 s (5 bands, 165 irreducible k-points) to 6 s (6 bands, 1,106 irreducible k-points) on 4 vCPUs (AMD EPYC), summing to 13 s.", "Together these used 17 vCPU-minutes."]}}